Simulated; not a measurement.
{"formula": "GeNTe", "space_group": "Cm", "property": "effective masses", "method": {"name": "r²SCAN+rVV10 without spin–orbit coupling or phonons, as the bare bands' conductivity masses, averaged over each edge's carriers at 300 K", "program": "The DFT code and BoltzTraP2 26.3.1", "known_error": "We have no test on bands as narrow as its holes', whose masses depend strongly on the functional, and whose real carriers often hop as small polarons, while in our tests the electrons' masses of 12 semiconductors were 8% off HSE06's."}, "notes": ["The layers lie in the ab plane.", "A carrier's mass is the harmonic mean over directions.", "The distance to the next band is the least at one k-point, among the states within 0.1 eV of the edge.", "Spin–orbit coupling on its heavy atoms can change the masses markedly.", "Coordinates of k are in the reciprocal axes of the conventional cell.", "The remaining notes are on the crystal's structure and ground state.", "The gap in r²SCAN+rVV10 is typically 20 to 30% too narrow, by our tests.", "With spin–orbit coupling a gap in r²SCAN+rVV10 is usually too narrow, so it needn't be nearer the real one than the gap without."], "caution": "The crystal's structure or ground state is in some doubt; see the notes after the results.", "structure": {"cell": {"a": 6.757, "b": 3.906, "c": 13.755, "beta": 102.29}, "sites": [["Ge", "2a", 0, 0, 0], ["Ge", "2a", 0.121, 0, 0.5096], ["N", "2a", 0.481, 0, 0.2263], ["N", "2a", 0.6255, 0, 0.2804], ["Te", "2a", 0.2836, 0, 0.8852], ["Te", "2a", 0.5042, 0, 0.6245]], "relaxed_in": "r²SCAN+rVV10", "starting_structure": "a calculated one from the Alexandria database"}, "values": {"electron_mass_mₑ": 0.39, "electron_masses_by_direction_mₑ": {"along a": 0.26, "along b": 0.27, "normal to the ab plane": 5.6}, "electron_mass_within_layers_mₑ": 0.26, "electron_density_of_states_mass_mₑ": 2.0, "effective_density_of_conduction_states_at_300_K_per_cm3": 7.3e+19, "conduction_bottom_at": "near k = (0.34, 0.33, −0.07)", "distance_to_the_next_conduction_band_eV": 0.41, "hole_mass_mₑ": 3.1, "hole_masses_by_direction_mₑ": {"along b": 2.4, "at 10° from a": 2.6, "at 10° from the normal to the ab plane": 6.1}, "hole_mass_within_layers_mₑ": 2.5, "hole_density_of_states_mass_mₑ": 3.0, "effective_density_of_valence_states_at_300_K_per_cm3": 1.3e+20, "valence_top_at": "Γ", "distance_to_the_next_valence_band_eV": 0.49}, "ground_state": {"method": "r²SCAN+rVV10", "program": "dft", "energy_above_hull_meV_per_atom": 173, "magnetic_order": "none"}, "notes_on_the_results": {"notes": ["The conduction band comes within 0.02 eV of its bottom at a point near k = (0.69, 0, −0.26) too.", "The remaining notes are on the crystal's structure and ground state.", "The crystal's relaxation moved far from the starting structure."]}, "run_times": {"this_property": ["r²SCAN+rVV10 single point with band energies, 2 runs (6 atoms, 64 k-points): 7 s (bands at 1 k-point) and 13 s (bands at 82 k-points) on 4 vCPUs (AMD EPYC).", "r²SCAN+rVV10 single point with band energies, 4 runs (6 atoms, 64 k-points): from 10 s (bands at 268 k-points) to 12 s (bands at 320 k-points) on 16 vCPUs (AMD EPYC), summing to 45 s.", "BoltzTraP2, band interpolation and Boltzmann transport (6 atoms, 3 bands, 606 irreducible k-points): 7 s on 4 vCPUs (AMD EPYC).", "Together these used 14 vCPU-minutes."]}}